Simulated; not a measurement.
{"formula": "MgCrB4", "space_group": "I-4m2", "property": "Bader charges", "method": {"name": "r²SCAN, with Bader's analysis of the density", "program": "our DFT code", "known_error": "In our tests on over 100 crystals, our DFT code's and VASP's mean charges of an element differed by 0.01 e in the median, and by about 0.3 e at most, in perchlorates, where our DFT code's match a calculation with all the electrons."}, "notes": ["Sites are numbered by element in the order of the structure's list, and are given only where an element's atoms differ by 0.05 e or more.", "A Bader charge is not an oxidation state: in a salt it's usually smaller, and in an alloy it also counts how the atoms share the space.", "Our own script averages the atoms' charges, and gives any maximum of the density on a bond between two like atoms of a non-metal or metalloid to those atoms.", "Electrons between the atoms, as in an electride, count as an atom's unless the density has a maximum there.", "The remaining notes are on the crystal's structure and ground state.", "r²SCAN puts the magnetic metals Cr, Fe and Co too low in energy beside many of their compounds, so one that has been made can seem unstable, most of all where that element is among its competing phases.", "r²SCAN can give a metal moments that are too large, or that the real one lacks, and can choose the wrong order."], "caution": "The crystal's structure or ground state is in some doubt; see the notes after the results.", "values": {"mean_charges_e": {"Mg": 1.68, "Cr": 1.08, "B": -0.69}, "charges_of_unlike_sites_e": {"B1": -0.77, "B2": -0.61}, "mean_basin_volumes_Å3": {"Mg": 4.3, "Cr": 8.8, "B": 9.1}}, "structure": {"cell": {"a": 3.076, "c": 10.462}, "sites": [["Mg", "2a", 0, 0, 0], ["Cr", "2c", 0, 0.5, 0.25], ["B", "4e", 0, 0, 0.411], ["B", "4f", 0, 0.5, 0.6691]], "relaxed_in": "r²SCAN", "starting_structure": "a calculated one from the Alexandria database"}, "ground_state": {"method": "r²SCAN", "program": "our DFT code", "energy_above_hull_meV_per_atom": 56, "magnetic_order": "antiferromagnetic"}, "notes_on_the_results": {"notes": ["The remaining notes are on the crystal's structure and ground state.", "The crystal lies 56 meV per atom above another structure of this formula, one from OQMD in space group Pbam.", "In its magnetic order, a distortion strains the crystal by up to 0.7%, which is averaged out in the structure that is given."]}, "run_times": {"this_property": ["Our DFT code, r²SCAN single point with Bader charges (12 atoms, 1,152 k-points, spin-polarised): 1.9 min on 16 vCPUs (Intel Xeon)."]}}